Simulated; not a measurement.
{"formula": "Dy4MgRh", "space_group": "F-43m", "property": "surface energy and work function", "of": {"face": "(1 1 0)", "termination": "Mg, with Rh at 1.21 Å, 5 Dy at 1.49 Å and Dy6Mg2Rh2 at 3.30 Å beneath it as cut"}, "method": {"name": "r²SCAN on a slab", "program": "our DFT code", "known_error": "In our r²SCAN tests, work functions were 0.2 eV too low on average and up to 0.7 (37 faces of 16 crystals), and five elements' mean surface energies within 21% of measurement; compounds' are untested."}, "notes": ["The surface stress is rough: in our test on one face of a metal, it went from 0.8 to 1.9 N/m with the mesh and the thickness.", "The cut isn't flat, but goes round some atoms.", "The cut breaks 19.7 Dy–Dy (3.51 to 3.68 Å), 10.6 Dy–Mg (3.49 to 3.54 Å), 10.6 Dy–Rh (2.81 to 3.51 Å) and 4.5 Mg–Mg (3.06 Å) bonds per nm², for the two new faces together.", "The slab is bare and stoichiometric. A learned potential (PET-OMat) chose its cut and starting positions, from which r²SCAN relaxed it. A reconstruction may have been missed, and no other thickness was tried.", "The remaining notes are on the crystal's structure and ground state.", "Dy is calculated as trivalent, with its 4f electrons held in the core, so their moment and levels are left out. Its PAW file is pslibrary's, regenerated with an added f projector that was set by agreement with VASP."], "structure": {"cell": {"a": 13.66}, "sites": [["Dy", "16e", 0.0962, 0.0962, 0.0962], ["Dy", "24f", 0.3143, 0, 0], ["Dy", "24g", 0.5626, 0.25, 0.25], ["Mg", "16e", 0.3291, 0.3291, 0.3291], ["Rh", "16e", 0.8918, 0.8918, 0.8918]], "relaxed_in": "r²SCAN", "starting_structure": "a calculated one from the Materials Project", "slab": {"atoms": 72, "thickness_A": 14.5, "surface_cell": {"a": 9.66, "b": 13.66, "gamma": 90.0}}}, "values": {"surface_energy_J_per_m2": 1.22, "work_function_eV": 3.31, "tensile_surface_stress_averaged_over_directions_N_per_m": 0.6, "outer_atoms_move_out_from_slab_middle_A": {"Mg": -0.08}}, "ground_state": {"method": "r²SCAN", "program": "our DFT code", "energy_above_hull_meV_per_atom": 0, "magnetic_order_without_4f_moments": "none"}, "notes_on_the_results": {"notes": ["Another cut of this face gives 1.18 J/m²."]}, "run_times": {"this_property": ["The learned potential PET-OMat, first guess at the structure, which DFT may not use (24 atoms): 7 s on 4 vCPUs (AMD EPYC).", "The learned potential PET-OMat, screening and relaxations of candidate slabs, 3 runs (at most 112 atoms): from 58 s (1 face) to 2.0 min (8 faces) on 16 vCPUs (Intel Xeon), summing to 4.7 min.", "Our DFT code, r²SCAN relaxation in a fixed cell, 5 runs (cell with vacuum): from 31 s (48 atoms, 16 k-points, 5 steps) to 2.3 min (48 atoms, 16 k-points, 6 steps) on 16 vCPUs, summing to 8.6 min.", "Our DFT code, r²SCAN single point, 8 runs: from 82 s (48 atoms, 36 k-points, cell with vacuum) to 5.3 min (72 atoms, 24 k-points, cell with vacuum) on 16 vCPUs, summing to 22 min.", "Together these used 9.4 vCPU-hours.", "These runs were for 5 cuts of its faces together."]}}